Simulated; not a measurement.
{"formula": "Hf2Nb3Si4", "space_group": "P2_1/c", "property": "orbital make-up of the electronic states", "method": {"name": "r²SCAN, with Löwdin's projections of the states", "program": "our DFT code", "known_error": "In our tests on 61 crystals, our DFT code and VASP agreed within 0.05 eV on a centre and 1 point on a share nine times in ten, but another choice of orbitals often changes a share by 10 to 60% of itself, and typically moves a centre by 0.1 eV, or by 0.3 for an early metal's d and 0.7 for a metal's p."}, "notes": ["Our DFT code projects the states on free atoms' orbitals, made orthogonal by Löwdin's method, and our own script averages over energy, so counts and shares are approximate.", "A shell's centre is the mean energy of the middle 80% of its filled states, over all its element's atoms, and its marks are the means around their 10% and 90% points. Its count includes its share of the bonds, so a formally empty shell has one too.", "Energies are from the Fermi level, and states are counted down to −17 eV. A shell may have gaps between its marks, so its centre is a mean and needn't be a level. Weight in a distant band can pull a mark far out, and the centre too.", "Densities of states are of both spins, and are converged to about 5%, except beside narrow peaks and in dips. Those at the Fermi level are averaged over about 0.1 eV, so beside a steep edge they take in its tail.", "The rest of the states lies in shells that aren't named, such as most elements' outer s, or in no orbital, as between the atoms. Most metals' empty p shells aren't projected on, so their neighbours' counts and shares take in part of that weight.", "These states are calculated without spin–orbit coupling, which would split Hf 5d."], "values": {"filled_shells": {"Hf 5d": {"electrons_per_atom": 3.2, "centre_eV": -2.9, "lower_mark_eV": -7.2, "upper_mark_eV": -0.9}, "Nb 4d": {"electrons_per_atom": 4.5, "centre_eV": -2.92, "lower_mark_eV": -6.6, "upper_mark_eV": -1.0}, "Si 3p": {"electrons_per_atom": 2.8, "centre_eV": -3.96, "lower_mark_eV": -6.9, "upper_mark_eV": -2.1}}, "states_at_the_fermi_level_per_eV_per_atom": 0.32, "mean_states_per_eV_per_atom_in_ranges_from_the_fermi_level": {"−1.5 to 0 eV": 0.34, "−0.3 to 0 eV": 0.31, "0 to 0.3 eV": 0.4, "0 to 1.5 eV": 0.57}, "shares_at_the_fermi_level_percent": {"Nb 4d": 56, "Hf 5d": 26, "Si 3p": 11, "the rest": 7}, "states_at_the_fermi_level_per_eV_per_atom_of_its_element": {"Hf 5d": 0.38, "Nb 4d": 0.54, "Si 3p": 0.075}}, "structure": {"cell": {"a": 6.845, "b": 6.843, "c": 6.683, "beta": 109.33}, "sites": [["Hf", "4e", 0.3111, 0.1712, 0.4377], ["Nb", "2a", 0, 0, 0], ["Nb", "4e", 0.2496, 0.6781, 0.2539], ["Si", "4e", 0.0108, 0.1259, 0.6291], ["Si", "4e", 0.4243, 0.5333, 0.6443]], "relaxed_in": "r²SCAN", "starting_structure": "a calculated one from the Alexandria database"}, "ground_state": {"method": "r²SCAN", "program": "our DFT code", "energy_above_hull_meV_per_atom": 0, "magnetic_order": "none"}, "notes_on_the_results": {"notes": ["Within 1.5 eV of the Fermi level the density of states, per eV and atom and averaged over about 0.1 eV, is highest (0.83) at the upper end of that range. Within 1.5 eV of the Fermi level it is lowest (0.13) at −0.45 eV."]}, "run_times": {"this_property": ["Our DFT code, r²SCAN single point with density of states (18 atoms, 180 k-points, 1,100-point k-mesh for the density of states): 61 s on 16 vCPUs (AMD EPYC)."]}}